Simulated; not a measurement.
{"formula": "BiSbO4", "space_group": "C2/c", "property": "effective masses", "method": {"name": "r²SCAN without spin–orbit coupling or phonons, as the bare bands' conductivity masses, averaged over each edge's carriers at 300 K", "program": "The DFT code and BoltzTraP2 26.3.1", "known_error": "Without spin–orbit coupling, masses in compounds of Tl, Pb, Bi, Po or At can be far off, and in our tests on two lead chalcogenides were about four times the measured ones or more."}, "notes": ["A carrier's mass is the harmonic mean over directions.", "The distance to the next band is the least at one k-point, among the states within 0.1 eV of the edge.", "Spin–orbit coupling on its heavy atoms can change the masses markedly.", "Coordinates of k are in the reciprocal axes of the conventional cell.", "The remaining notes are on the crystal's structure and ground state.", "With spin–orbit coupling a gap in r²SCAN is usually too narrow, so it needn't be nearer the real one than the gap without."], "caution": "Some of these results are doubtful; see the notes after them.", "values": {"electron_mass_mₑ": 0.75, "electron_masses_by_direction_mₑ": {"at 5° from the normal to the ab plane": 0.45, "along b": 0.65, "at 5° from a": 4.3}, "electron_density_of_states_mass_mₑ": 1.4, "effective_density_of_conduction_states_at_300_K_per_cm3": 4.1e+19, "conduction_bottom_at": "zone-boundary point k = (1, 0, 0)", "distance_to_the_next_conduction_band_eV": 0.74, "hole_mass_mₑ": 2.5, "hole_masses_by_direction_mₑ": {"at 7° from c": 1.3, "along b": 3.4, "at 7° from the normal to the bc plane": 10}, "hole_density_of_states_mass_mₑ": 4.1, "effective_density_of_valence_states_at_300_K_per_cm3": 2.1e+20, "valence_top_at": "Γ", "distance_to_the_next_valence_band_eV": 0.1}, "structure": {"cell": {"a": 12.055, "b": 4.917, "c": 5.508, "beta": 104.95}, "sites": [["Bi", "4e", 0, 0.2379, 0.25], ["Sb", "4c", 0.25, 0.25, 0], ["O", "8f", 0.0963, 0.0921, 0.9614], ["O", "8f", 0.1879, 0.46, 0.6829]], "relaxed_in": "r²SCAN", "starting_structure": "a measured one from the Crystallography Open Database"}, "ground_state": {"method": "r²SCAN", "program": "dft", "energy_above_hull_meV_per_atom": 0, "magnetic_order": "none"}, "notes_on_the_results": {"notes": ["HSE06 puts the valence top at zone-boundary point k = (0.5, 0.5, 0), so the holes' masses may differ from these.", "The remaining notes are on the crystal's structure and ground state.", "Without spin–orbit coupling, a wide gap in r²SCAN of an oxide of Bi is typically within about 10% of the measured edge of absorption."]}, "run_times": {"this_property": ["r²SCAN single point with band energies, 2 runs (12 atoms, 60 k-points): 4 s (bands at 1 k-point) and 9 s (bands at 104 k-points) on 4 vCPUs (AMD EPYC).", "r²SCAN single point with band energies, 4 runs (12 atoms, 60 k-points): from 9 s (bands at 260 k-points) to 17 s (bands at 320 k-points) on 16 vCPUs, summing to 49 s.", "BoltzTraP2, band interpolation and Boltzmann transport (12 atoms, 4 bands, 614 irreducible k-points): 11 s on 4 vCPUs (AMD EPYC).", "Together these used 15 vCPU-minutes."]}}